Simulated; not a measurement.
{"property": "migration barrier of a dopant or an impurity", "host": "InGaAs2", "host_structure": "ordered zinc-blende", "guest": "Pt", "defect": "interstitial Pt", "charge": 1, "unpaired_electrons": 1, "choice_of_charge": "A rough first look in r²SCAN tried the charges +2, +1 and 0. This one was taken as the lowest of those over part of the gap. It needn't be the stable one at a given Fermi level.", "definition": "The highest point of the lowest path that was found on which the guest can travel without end in at least one direction, counted from the defect's lowest form (a form is a relaxed local minimum), at a fixed charge and spin. As for diffusion in equilibrium, the path needn't pass through that form, though a guest that starts there has to get out of it first. The guest may take a host atom's site while that atom stays beside it (within 3.3 Å for the lowest form, unless the path has a lower one, and about 4.7 Å on the way, or 0.3 Å more in the larger cell). It leaves out the energy to form the defect, and any trapping at others.", "method": "Plane-wave PAW DFT in our DFT code, on the host's r²SCAN lattice, with the supercell fixed and all atoms free. Forms were relaxed from many starts and joined by climbing-image elastic bands, in r²SCAN at 420 eV, in 64 sites with 2×2×2 k-points. The search then went on from its low forms and hops in 144 sites with one mean-value k-point. In all it took 120 relaxations and 61 bands in r²SCAN. r²SCAN's barrier is from single points on the deciding structures, at 520 eV with 2×2×2 k-points. HSE06's adds to each of those the change from r²SCAN to HSE06 in the 64-site cell, where both relaxed the forms and the bands. HSE06 had no search of its own. The number of unpaired electrons was held, and a path on which it changes could be lower. A charged cell has a uniform background, and no correction, which would nearly cancel in a barrier. There is no zero-point, thermal, spin–orbit or added dispersion term.", "known_errors": "Against measured barriers of interstitials, r²SCAN missed 13 in covalent semiconductors, mostly silicon, by 0.11 eV on average (at worst 0.75 too low); 5 of H, Li and He in TiO₂, SnO₂ and In₂O₃ by 0.42 eV on average (at worst 1.15 too low); and 10 loosely measured ones, most in nitrides, by 0.43 eV on average (at worst 1.15 too low). HSE06 did about as well. None was of a halogen or in HfO₂, ZrO₂ or Al₂O₃, and a measured barrier can include trapping or be along a harder direction. The search can miss a lower form or path. A second one, with other random starts and twice the effort, moved 3 of 97 barriers by over 0.1 eV. VASP, on the same structures, came within 0.02 eV of 18 r²SCAN barriers of closed-shell defects in hosts with a gap, on average, and 0.11 at worst.", "doubts": ["Some of these results are doubtful; see the notes after them."], "migration_barrier_eV": {"r2SCAN": 0.74, "HSE06": 0.71}, "r2SCAN_barrier_is_for_travel": "at least along [1 -1 0], by a path that became the lowest only with the final single points", "directions": {"about": "These are r²SCAN's as relaxed, and those by extent count from form A. Directions and planes are in the conventional cell, and stand for their equivalents, which together may span more dimensions than one path does. All but the lowest had a lighter search, and so are upper bounds.", "r2SCAN_barriers_by_extent_of_travel_eV": {"within the (0 0 1) plane": 0.74, "in all three dimensions": 0.8}}, "path": {"about": "Structures and energies here are r²SCAN's as relaxed, before the final single points, and energies count from form A. A letter stands for all of a form's copies by symmetry, and a hop may be taken either way. Up to five of the lowest forms are listed, with those on the path. Other atoms than those named may lie well off their sites.", "forms": {"A": {"r2SCAN_energy_eV": 0.0, "is": "Pt between the sites. Nearest to the guest are 2 As at 2.36 to 2.51 Å, 1 Ga at 2.39 Å, 1 In at 2.72 Å and 1 As at 2.75 Å."}, "B": {"r2SCAN_energy_eV": 0.23, "is": "Pt between the sites. Nearest to the guest are 2 As at 2.39 to 2.54 Å, 1 Ga at 2.39 Å, 2 In at 2.76 to 2.90 Å and 1 As at 2.97 Å."}, "C": {"r2SCAN_energy_eV": 0.32, "is": "Pt between the sites. Nearest to the guest are 3 As at 2.41 to 2.71 Å, 2 In at 2.60 to 2.69 Å and 1 Ga at 2.75 Å."}, "D": {"r2SCAN_energy_eV": 0.95, "is": "Pt 0.3 Å from a site of Ga, with a displaced Ga atom 2.4 Å from it. Nearest to the guest are 1 Ga at 2.42 Å and 4 As at 2.47 to 2.54 Å."}, "E": {"r2SCAN_energy_eV": 1.18, "is": "Pt on a site of In, with a displaced In atom 2.6 Å from it. Nearest to the guest are 4 As at 2.49 to 2.52 Å and 1 In at 2.57 Å."}}, "hops": [{"hop": 1, "between": ["A", "A"], "largest_moves": "Pt by 2.5 Å", "r2SCAN_energies_along_it_eV": [0.0, 0.07, 0.17, 0.36, 0.76, 0.58, 0.24, 0.1, 0.03, 0.0], "is_the_highest": true, "its_moments_or_occupations_change_on_the_way": true}, {"hop": 2, "between": ["A", "A"], "largest_moves": "Pt by 1.4 Å", "r2SCAN_energies_along_it_eV": [0.0, 0.06, 0.32, 0.14, 0.02, 0.0]}], "a_sequence_of_hops_that_repeats": [1, 2], "at_the_highest_saddle": "Nearest to the guest are 2 Ga at 2.56 Å, 5 As at 2.71 to 2.88 Å and 2 In at 2.80 Å."}, "r2SCAN_as_relaxed_by_sites_in_the_supercell_eV": {"64": 0.73, "144": 0.74, "64, for the larger cell's form and saddle": 0.75}, "structures": {"about": "The cells are the host's r²SCAN ones. The atoms are those within 4.5 Å of the guest, in Å from it, as r²SCAN relaxed them. The saddle needn't lie beside the lowest form.", "space_group": "P-4m2 (115)", "conventional_cell_ang": [[4.153, 0.0, 0.0], [0.0, 4.153, 0.0], [0.0, 0.0, 5.924]], "supercell_ang": [[12.458, 0.0, 11.847], [0.0, 12.458, 11.847], [0.0, -12.458, 11.847]], "lowest_form": ["Pt 0.00 0.00 0.00", "As 1.73 -1.32 0.91", "Ga 1.73 1.48 -0.73", "As -0.62 1.19 -2.12", "In -0.54 -0.92 2.50", "As -2.51 -0.90 0.65", "Ga -2.64 1.26 -0.69", "Ga 1.64 -3.18 -0.68", "As -0.44 -3.01 -2.02", "In -0.47 -0.94 -3.64", "As 1.66 3.41 0.73", "In -0.45 3.22 2.28", "Ga -2.52 -3.01 -0.67", "As -0.46 1.21 3.97", "As -2.55 3.28 0.72", "As 3.75 1.18 -2.03"], "highest_saddle": ["Pt 0.00 0.00 0.00", "Ga -2.17 0.00 -1.35", "Ga 2.18 0.00 -1.35", "As 0.00 0.00 -2.71", "In 0.00 2.02 1.94", "In 0.00 -2.02 1.94", "As -2.04 2.02 0.17", "As -2.04 -2.03 0.17", "As 2.05 -2.02 0.17", "As 2.04 2.03 0.17", "As 0.00 0.00 3.60"]}, "notes_on_the_results": {"doubts": ["The search reached its limit of time before it had tried every likely hop, so a lower path is likelier than usual."]}, "warnings_in_any_run_including_those_set_aside": {"cutoff_below_recommended": "The cutoff of 420 eV is below the recommended 500 eV.", "lost_moment": "An atom or the cell lost its initial magnetic moment.", "changed_spin": "The magnetic moment of an atom or the cell changed by 0.1 Bohr magnetons between two SCF runs.", "neb_electronic_states": "The barrier may be based on energies from two different electronic states.", "barrier_in_doubt": "The path is highest at an end point, so it has no barrier, to the accuracy of force_tolerance.", "neb_end_point": "The last end point is at least 0.061 eV higher than another geometry on the same side of the energy maximum, so the barrier from this end point is underestimated."}, "run_times": ["a first look at one charge, with several r²SCAN relaxations side by side, in our DFT code (65 atoms): 1,979 s on 16 vCPUs (AMD EPYC).", "a stretch of the search, which is many r²SCAN relaxations and elastic bands, in our DFT code, 9 runs (65 to 145 atoms): 3,002 to 7,041 s each on 32 vCPUs (AMD EPYC, Intel Xeon).", "r²SCAN single point, in our DFT code, 2 runs (65 atoms): 80 to 82 s each on 16 vCPUs (AMD EPYC).", "r²SCAN single point, at the higher cutoff and on the finer mesh, in our DFT code, 4 runs (145 atoms): 538 to 623 s each on 16 vCPUs (AMD EPYC).", "relaxations in r²SCAN and then in HSE06, in our DFT code (65 atoms): 1,211 s on 16 vCPUs (AMD EPYC).", "elastic bands in r²SCAN and then in HSE06, with their ends' relaxations, in our DFT code, 4 runs (65 atoms): 2,814 to 6,824 s each on 32 vCPUs (AMD EPYC, Intel Xeon).", "HSE06 single point, in our DFT code (65 atoms): 752 s on 16 vCPUs (AMD EPYC)."]}